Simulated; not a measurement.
{"formula": "Sr2GeSi2", "space_group": "C2/m", "property": "band gap", "method": {"name": "HSE06, without phonons or spin–orbit coupling", "program": "dft", "known_error": "In our tests HSE06 closed several narrow gaps, of up to 0.3 eV, and an optical one of 0.75 eV. A zero can also be false where the real crystal has a lower symmetry."}, "values": {"band_gap_eV": 0.0}, "structure": {"cell": {"a": 11.602, "b": 4.659, "c": 10.51, "beta": 114.19}, "sites": [["Sr", "4i", 0.1072, 0, 0.4093], ["Sr", "4i", 0.2817, 0, 0.8497], ["Ge", "4i", 0.4549, 0, 0.1875], ["Si", "4i", 0.0401, 0, 0.9154], ["Si", "4i", 0.3982, 0, 0.3891]], "relaxed_in": "r²SCAN", "starting_structure": "a calculated one from the Alexandria database"}, "ground_state": {"method": "r²SCAN", "program": "dft", "energy_above_hull_meV_per_atom": 90, "band_gap_eV": 0.0, "magnetic_order": "none"}, "run_times": {"this_property": ["HSE06 single point with band energies (10 atoms, 64 k-points, bands at 7 k-points): 17 s on 16 vCPUs (AMD EPYC)."]}}